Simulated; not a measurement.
{"material": "amorphous Ge₁₉Se₇₃S₈", "family": "infrared chalcogenide glasses", "design": {"base": "Se", "second": "Ge", "second_percent": 19, "third": "S", "third_percent": 8, "fourth": null, "fourth_percent": 0}, "nominal_atomic_percent": {"Ge": 19.0, "S": 8.0, "Se": 73.0}, "method": "One cell of this glass, which learned potentials quenched from the melt and DFT then relaxed. One cell's values scatter about the glass's. The melts were cooled under a load, which was chosen to bring six trial glasses near their measured densities. So fast a quench leaves more disorder than a real glass has, and the composition may really crystallise or unmix. VASP then calculated the cells in r²SCAN+rVV10 at one k-point, without spin. A cell counts as relaxed if no force is over 0.15 eV/Å. A learned potential proposes how the ions follow a strain or a field, and directions in which it slides are pinned. That can leave one cell's modulus a fifth too high. The moduli are Voigt's averages, an upper bound. Neighbours are counted within 0.4 Å of the sum of their covalent radii but not across four-membered rings, and their means are over the atoms. The mean bond length averages each kind of bond's median. The formation energy is from the elements' crystals and molecules, whose runs had their own cutoff and k-meshes, with no correction. The electrons' responses are plain r²SCAN's. The spectrum is of independent electrons on a finer mesh, with the empty bands raised by HSE06's shift. Tauc's line is fitted where α is 100,000 to 400,000 per cm. The index is at 1550 nm, from that spectrum alone. The index leaves out the defects' absorption, below the Tauc gap or under 0.25 eV in r²SCAN. A nearly gapless cell's index can be a fifth from the others'.", "check_against_measurements": {"summary": "Against measurements on chalcogenide films and glasses, this method's mean error, and its root-mean-square error in a change, were: density 3% low and 4% (32 cases, and 1 with no value); Young's modulus 14% low and 20% (32 cases); index 7% high and 11% (18 cases); dielectric constant κ 4% high and 24% (8 cases, and 2 with no value); Tauc gap 22% low and 29% (27 cases). Over amorphous materials of all sorts, they were 1% high and 2% for 50 bond lengths, and 1% high and 13% for 53 coordination numbers. Between like materials the Tauc gap did no better than predicting no change. There were too few cases to judge dielectric constant κ. No formation energy or thermal conductivity was compared.", "properties": {"density": {"bar": "met", "least_change_taken_as_resolved": "10%"}, "Young's modulus": {"bar": "missed, with an error in a change of 20%, against a bar of 13% and 44% for predicting no change", "least_change_taken_as_resolved": "22%"}, "refractive index": {"bar": "missed, with an error in a change of 11%, against a bar of 3.5% and 22% for predicting no change", "least_change_taken_as_resolved": "13%"}, "mean bond length": {"bar": "missed, with an error in a change of 2.7% among films, against a bar of 2% and 22% for predicting no change", "least_change_taken_as_resolved": "4%"}, "mean coordination number": {"bar": "missed, with an error in a change of 13% (15% among films), against a bar of 10% and 69% for predicting no change", "least_change_taken_as_resolved": "17%"}}, "failed": {"Tauc gap, between like materials": "an error in a change of 29%, against a bar of 9% and 24% for predicting no change"}}, "atoms_in_the_cell": {"Ge": 19, "S": 8, "Se": 73}, "density_g_per_cm3": 4.036, "youngs_modulus_gpa": 14.214, "mean_coordination": 2.38, "mean_bond_length_angstrom": 2.351, "formation_energy_ev_per_atom": -0.087, "static_dielectric_constant": 7.344, "refractive_index": 2.462, "tauc_gap_ev": 1.668, "bulk_modulus_gpa": 11.392, "shear_modulus_gpa": 5.5, "electronic_dielectric_constant": 6.048, "hse06_gap_between_levels_at_gamma_ev": 1.783, "failures": [], "structure_from_the_learned_potential": {"cubic_cell_side_angstrom": 14.416, "positions_angstrom": {"Ge": [[0.895, 6.624, 2.97], [11.221, 4.271, 11.672], [9.976, 0.293, 2.837], [7.764, 2.892, 10.328], [2.562, 13.931, 6.657], [14.159, 3.897, 4.554], [1.166, 2.658, 13.38], [6.418, 5.547, 1.347], [10.785, 11.924, 11.365], [13.129, 1.964, 10.927], [5.261, 14.206, 4.503], [7.545, 8.857, 10.593], [14.263, 13.695, 8.922], [11.532, 2.581, 4.986], [10.4, 12.437, 0.714], [6.527, 8.086, 14.11], [6.609, 2.314, 2.439], [13.752, 5.578, 14.11], [6.117, 8.469, 7.476]], "S": [[2.37, 7.491, 10.238], [13.268, 2.937, 6.357], [12.678, 0.818, 9.088], [9.978, 4.465, 7.505], [13.736, 3.369, 14.384], [6.537, 14.34, 10.852], [1.651, 9.565, 6.749], [0.56, 1.129, 11.849]], "Se": [[4.827, 11.875, 12.633], [14.115, 12.007, 10.606], [2.644, 1.508, 0.424], [5.68, 8.159, 11.903], [5.048, 14.242, 12.482], [12.528, 3.238, 2.95], [8.226, 6.505, 0.156], [9.006, 2.41, 2.307], [4.906, 6.668, 6.541], [1.998, 3.319, 4.047], [2.108, 0.06, 8.907], [5.76, 3.57, 4.275], [11.263, 9.566, 11.078], [7.066, 5.411, 3.631], [5.141, 11.217, 0.434], [11.216, 2.001, 12.369], [3.907, 1.266, 5.8], [1.271, 0.484, 2.048], [9.379, 8.649, 12.091], [10.269, 7.8, 6.26], [1.441, 9.846, 0.133], [5.553, 0.249, 2.205], [9.104, 9.041, 3.177], [7.803, 7.36, 8.761], [7.365, 2.555, 7.975], [0.137, 13.199, 0.913], [1.546, 6.185, 13.493], [1.964, 12.089, 14.263], [14.264, 6.204, 5.036], [0.562, 13.916, 5.404], [3.907, 11.969, 6.544], [1.092, 9.859, 4.642], [4.706, 7.129, 0.878], [3.192, 4.272, 8.6], [5.879, 3.427, 0.485], [14.373, 8.674, 7.864], [13.77, 12.56, 6.92], [11.453, 6.144, 7.309], [11.657, 0.001, 1.155], [9.94, 12.598, 9.228], [4.119, 2.529, 9.97], [9.613, 3.92, 5.417], [6.959, 10.926, 9.525], [2.404, 8.435, 3.306], [11.444, 10.319, 0.707], [10.785, 10.753, 7.851], [8.713, 12.744, 2.389], [0.811, 6.719, 8.709], [13.145, 4.24, 10.286], [8.442, 0.896, 11.475], [2.129, 4.754, 2.16], [5.668, 3.663, 11.292], [6.918, 10.15, 5.996], [9.183, 12.45, 13.036], [10.891, 0.301, 5.044], [12.602, 10.083, 2.843], [12.708, 13.033, 12.155], [10.087, 7.1, 3.922], [13.426, 7.028, 1.543], [1.741, 9.424, 10.904], [7.429, 14.139, 5.538], [7.244, 10.195, 0.498], [5.181, 5.574, 8.638], [10.193, 11.312, 5.674], [6.854, 9.118, 3.899], [9.079, 4.858, 10.81], [4.109, 12.166, 4.224], [4.911, 9.819, 9.043], [6.947, 0.187, 7.763], [0.128, 9.324, 12.679], [12.066, 11.87, 4.182], [2.27, 4.381, 12.181], [11.611, 6.084, 13.175]]}}, "structure_relaxed_by_dft": {"cubic_cell_side_angstrom": 14.494, "positions_angstrom": {"Ge": [[0.853, 6.598, 2.988], [11.312, 4.306, 11.679], [10.076, 0.263, 2.755], [7.904, 2.875, 10.347], [2.594, 13.974, 6.715], [14.163, 3.925, 4.575], [1.248, 2.679, 13.443], [6.485, 5.579, 1.331], [10.762, 12.062, 11.304], [13.286, 1.998, 10.955], [5.327, 14.312, 4.591], [7.495, 9.031, 10.856], [14.382, 13.742, 8.98], [11.535, 2.598, 4.97], [10.463, 12.46, 0.643], [6.477, 8.125, 14.173], [6.739, 2.307, 2.413], [13.834, 5.537, 14.167], [6.451, 8.576, 7.554]], "S": [[1.907, 7.445, 10.323], [13.249, 2.967, 6.376], [12.845, 0.843, 9.114], [10.036, 4.532, 7.527], [13.868, 3.321, 14.449], [6.747, 14.331, 10.966], [1.637, 9.572, 6.694], [0.643, 1.164, 11.885]], "Se": [[4.608, 12.467, 13.098], [14.18, 12.103, 10.719], [2.764, 1.537, 0.388], [5.645, 8.014, 11.975], [5.346, 0.155, 12.683], [12.534, 3.314, 2.945], [8.242, 6.581, 0.11], [9.133, 2.371, 2.152], [5.78, 6.554, 6.516], [1.898, 3.272, 4.074], [2.149, 14.488, 8.982], [5.941, 3.587, 4.24], [11.141, 9.694, 10.985], [7.284, 5.389, 3.557], [5.341, 11.493, 0.641], [11.357, 2.033, 12.374], [3.908, 1.266, 5.838], [1.264, 0.223, 1.654], [9.403, 8.919, 12.323], [10.325, 7.942, 6.354], [0.77, 9.391, 0.398], [5.596, 0.269, 2.276], [8.968, 9.071, 3.183], [8.196, 7.769, 8.984], [7.479, 2.607, 8.007], [0.487, 13.098, 0.18], [1.563, 6.207, 13.645], [2.069, 11.317, 0.139], [14.309, 6.249, 5.062], [0.575, 13.987, 5.476], [3.954, 12.021, 6.612], [1.112, 9.952, 4.594], [4.74, 7.175, 0.994], [3.482, 4.648, 8.874], [5.986, 3.44, 0.464], [14.315, 8.983, 7.818], [13.83, 12.633, 6.96], [11.5, 6.201, 7.311], [11.837, 14.328, 1.185], [10.006, 12.799, 9.163], [4.279, 2.603, 9.844], [9.636, 3.936, 5.456], [6.57, 11.02, 9.843], [2.336, 8.462, 3.244], [11.311, 10.249, 0.832], [10.725, 10.829, 7.864], [8.75, 12.841, 2.284], [0.274, 6.954, 8.848], [13.255, 4.271, 10.29], [8.682, 0.861, 11.407], [2.062, 4.697, 2.181], [5.79, 3.406, 11.42], [6.94, 10.31, 6.003], [9.218, 12.56, 13.062], [10.935, 0.297, 4.989], [12.769, 10.297, 2.753], [12.675, 13.167, 12.151], [10.188, 7.283, 3.992], [13.402, 6.86, 1.593], [1.482, 9.375, 11.216], [7.462, 14.217, 5.683], [7.294, 10.269, 0.332], [5.498, 5.809, 8.795], [10.203, 11.378, 5.667], [6.768, 9.01, 4.057], [9.146, 4.884, 10.878], [4.217, 12.239, 4.3], [4.865, 9.601, 9.053], [6.91, 0.271, 7.883], [14.189, 9.309, 12.765], [12.086, 11.963, 4.195], [2.295, 4.451, 12.268], [11.717, 6.096, 13.19]]}}, "run_times": ["melt and quench on a learned NEP in LAMMPS, and an anneal on PET-MAD-S 1.6, 6 runs (100 atoms): 1,259 to 1,589 s each on 4 vCPUs (AMD EPYC).", "r²SCAN+rVV10 relaxation in VASP, 6 runs (100 atoms): 489 to 1,781 s each on 16 vCPUs (AMD EPYC, Intel Xeon).", "r²SCAN response to a field in VASP, 4 runs (100 atoms): 2,040 to 5,217 s each on 16 vCPUs (AMD EPYC).", "r²SCAN+rVV10 force constants in VASP, 4 runs (100 atoms): 863 to 1,242 s each on 16 vCPUs (AMD EPYC, Intel Xeon).", "r²SCAN+rVV10 elastic constants in VASP, 6 runs (100 atoms): 1,107 to 1,756 s each on 16 vCPUs (AMD EPYC, Intel Xeon).", "HSE06 levels in VASP, 4 runs (100 atoms): 156 to 279 s each on 16 vCPUs (AMD EPYC).", "r²SCAN optical spectrum in VASP, 4 runs (100 atoms): 756 to 1,008 s each on 16 vCPUs (AMD EPYC)."]}